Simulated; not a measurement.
{"formula": "GaAlAs2", "space_group": "I-42d", "property": "electronic permittivity and Born charges", "method": {"name": "HSE06 perturbation theory, with the ions held, on the structure from r²SCAN", "program": "dft", "known_error": "In our tests of HSE06 on 19 crystals without moments, the electronic permittivity was typically 2% from the measured one, and at worst 35% too low."}, "notes": ["The indices and the reflectance, at normal incidence, hold well below the gap and above the vibrations, and the polarisability is by Clausius and Mossotti's relation.", "Tensors have x along a and y in the plane of a and b, and a Born tensor is that of the atom at its site's listed position, with a row for each direction of the field.", "The structure's stability wasn't tested in HSE06.", "The remaining notes are on the crystal's structure and ground state.", "The gap in r²SCAN is typically 20 to 30% too narrow, by our tests."], "values": {"electronic_permittivity": 9.37, "refractive_index": 3.06, "principal_refractive_indices": [3.061, 3.061, 3.061], "birefringence": 0.0, "reflectance_below_the_gap": 0.258, "electronic_polarisability_Å3_per_formula_unit": 16.0, "electronic_permittivity_tensor": [[9.37, 0, 0], [0, 9.37, 0], [0, 0, 9.37]], "born_charges_e": [{"site": "Ga", "mean": 2.24, "tensor": [[2.23, -0.13, 0], [0.13, 2.23, 0], [0, 0, 2.27]]}, {"site": "Al", "mean": 2.09, "tensor": [[2.11, 0.15, 0], [-0.15, 2.11, 0], [0, 0, 2.04]]}, {"site": "As", "mean": -2.17, "tensor": [[-2.18, 0, 0], [0, -2.16, 0.05], [0, 0.11, -2.15]]}]}, "structure": {"cell": {"a": 5.672, "c": 11.349}, "sites": [["Ga", "4a", 0, 0, 0], ["Al", "4b", 0, 0, 0.5], ["As", "8d", 0.2501, 0.25, 0.125]], "relaxed_in": "r²SCAN", "starting_structure": "a calculated one from the Alexandria database"}, "ground_state": {"method": "r²SCAN", "program": "dft", "energy_above_hull_meV_per_atom": 4, "magnetic_order": "none"}, "run_times": {"this_property": ["HSE06 single point (8 atoms, 3×3×3 k-mesh): 11 s on 16 vCPUs (AMD EPYC).", "HSE06 DFPT permittivity and Born charges with their ground state (8 atoms, 3×3×3 k-mesh, 8×8×8 non-uniform k-mesh for the field's response in a reduced basis, 3×3×3 k-mesh for the exact exchange in that response): 8.7 min on 32 vCPUs (AMD EPYC).", "Together these used 4.7 vCPU-hours."]}}